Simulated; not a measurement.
{"series": "Binding of L, with a charge of 0, to give Hg(II) with 1 × L, at a net charge of +2", "what_changes": "the ligand L", "about": "These values are gathered from the members' own records, and the series may have further members that aren't given here. A pair of members is compared in the methods that have both. The methods disagree on it if two put it in opposite orders, each by more than any stated margin, and it's otherwise too close to tell if one is within that margin. Signs are counted likewise. A percentage is null where the mean size is within the margin. Agreement between methods doesn't show that they're right.", "quantities": [{"quantity": "log₁₀ K of binding, with 12 outer waters", "methods_and_checks": ["Single points in def2-TZVPD and SMD water, with any CCSD(T) in a local approximation (DLPNO) and near its basis limit, on B3LYP-D4's structures and vibrations of the lowest forms that a learned potential proposed, at 25 °C. Any CCSD(T) has ωB97M-V's outer waters. All methods share their arrangements, which scatter by about 6 kJ/mol a solute, so small differences between members may be chance. Against 553 binding constants that were measured, or follow from measured constants, ωB97M-V's values with 12 outer waters were 2.5 powers of ten off on average (50% of their mean size), with a mean error of +1.8. The other methods' average misses were: PBE0-D3(BJ) 3.3, r²SCAN-D4 2.9, CCSD(T) 2.5 (on 131). Between like-charged cases that differ only in the ion or the ligand, the 2741 changes were off by 67% of their measured mean size, and 92% of the 1754 of a power of ten or more had the right sign. Within one oxidation state, the 2708 changes were off by 67% of their measured mean size, and 92% of the 1736 of a power of ten or more had the right sign. The check of ωB97M-V, whose marks were 2 powers of ten, 50% and 85%, was missed."], "members": [{"member": "1,2,4-triazole, as C₂H₃N₃", "note": "[Hg(H₂O)₆]²⁺ + C₂H₃N₃ ⇌ [Hg(C₂H₃N₃)(H₂O)₅]²⁺ + H₂O.", "ωB97M-V": 4.5, "PBE0-D3(BJ)": 5.4, "r²SCAN-D4": 4.6, "CCSD(T)": 5.7}, {"member": "ammonia, as NH₃", "note": "[Hg(H₂O)₆]²⁺ + NH₃ ⇌ [Hg(NH₃)(H₂O)₅]²⁺ + H₂O.", "ωB97M-V": 8.9, "PBE0-D3(BJ)": 10.5, "r²SCAN-D4": 9.2, "CCSD(T)": 10.1}, {"member": "benzotriazole, as C₆H₅N₃", "note": "[Hg(H₂O)₆]²⁺ + C₆H₅N₃ ⇌ [Hg(C₆H₅N₃)(H₂O)₅]²⁺ + H₂O.", "ωB97M-V": 4.6, "PBE0-D3(BJ)": 4.8, "r²SCAN-D4": 3.9}, {"member": "ethanolamine, as C₂H₇NO", "note": "[Hg(H₂O)₆]²⁺ + C₂H₇NO ⇌ [Hg(C₂H₇NO)(H₂O)₃]²⁺ + 3 H₂O.", "ωB97M-V": 8.5, "PBE0-D3(BJ)": 11.0, "r²SCAN-D4": 9.3, "CCSD(T)": 11.4}, {"member": "ethylenediamine, as C₂H₈N₂", "note": "[Hg(H₂O)₆]²⁺ + C₂H₈N₂ ⇌ [Hg(C₂H₈N₂)(H₂O)₄]²⁺ + 2 H₂O. Its record lists a doubt.", "ωB97M-V": 13.5, "PBE0-D3(BJ)": 14.3, "r²SCAN-D4": 12.6}, {"member": "hydroxylamine, as NH₂OH", "note": "[Hg(H₂O)₆]²⁺ + NH₂OH ⇌ [Hg(NH₂OH)(H₂O)₅]²⁺ + H₂O.", "ωB97M-V": 5.7, "PBE0-D3(BJ)": 7.6, "r²SCAN-D4": 6.6, "CCSD(T)": 6.8}, {"member": "imidazole, as C₃H₄N₂", "note": "[Hg(H₂O)₆]²⁺ + C₃H₄N₂ ⇌ [Hg(C₃H₄N₂)(H₂O)₅]²⁺ + H₂O.", "ωB97M-V": 7.3, "PBE0-D3(BJ)": 7.2, "r²SCAN-D4": 6.4, "CCSD(T)": 9.1}, {"member": "pyrazole, as C₃H₄N₂", "note": "[Hg(H₂O)₆]²⁺ + C₃H₄N₂ ⇌ [Hg(C₃H₄N₂)(H₂O)₅]²⁺ + H₂O.", "ωB97M-V": 4.6, "PBE0-D3(BJ)": 5.8, "r²SCAN-D4": 4.7, "CCSD(T)": 6.1}], "agreement": {"margin": 0.5, "all methods": {"on_each_member's_sign": {"agree": 8, "disagree": 0}, "on_each_pair's_order": {"agree": 23, "disagree": 0, "too_close_to_tell": 5}}, "PBE0-D3(BJ) against ωB97M-V": {"on_each_member's_sign": {"agree": 8, "disagree": 0}, "on_each_pair's_order": {"agree": 23, "disagree": 0, "too_close_to_tell": 5}, "mean_difference": 1.12, "mean_absolute_difference_as_percent_of_the_mean_size": 16.0, "mean_absolute_difference_in_changes_between_members_as_percent_of_their_mean_size": 30.1}, "r²SCAN-D4 against ωB97M-V": {"on_each_member's_sign": {"agree": 8, "disagree": 0}, "on_each_pair's_order": {"agree": 23, "disagree": 0, "too_close_to_tell": 5}, "mean_difference": -0.0375, "mean_absolute_difference_as_percent_of_the_mean_size": 8.2, "mean_absolute_difference_in_changes_between_members_as_percent_of_their_mean_size": 24.6}, "CCSD(T) against ωB97M-V": {"on_each_member's_sign": {"agree": 6, "disagree": 0}, "on_each_pair's_order": {"agree": 13, "disagree": 0, "too_close_to_tell": 2}, "mean_difference": 1.62, "mean_absolute_difference_as_percent_of_the_mean_size": 24.6, "mean_absolute_difference_in_changes_between_members_as_percent_of_their_mean_size": 31.4}}}, {"quantity": "log₁₀ K of binding, with no outer waters", "methods_and_checks": ["Single points in def2-TZVPD and SMD water, with any CCSD(T) in a local approximation (DLPNO) and near its basis limit, on B3LYP-D4's structures and vibrations of the lowest forms that a learned potential proposed, at 25 °C. Each species' form was chosen by ωB97M-V, allowing for outer waters, and so needn't be its lowest without them, or in another method. Against 553 binding constants that were measured, or follow from measured constants, ωB97M-V's values with no outer waters were 9.3 powers of ten off on average (185% of their mean size), with a mean error of +9.3. The other methods' average misses were: PBE0-D3(BJ) 10.0, r²SCAN-D4 10.1, LC-ωPBE-D3(BJ) 10.4, CCSD(T) 9.1 (on 188). Between like-charged cases that differ only in the ion or the ligand, the 2741 changes were off by 121% of their measured mean size, and 93% of the 1754 of a power of ten or more had the right sign. Within one oxidation state, the 2708 changes were off by 120% of their measured mean size, and 93% of the 1736 of a power of ten or more had the right sign. The check of ωB97M-V, whose marks were 2 powers of ten, 50% and 85%, was missed."], "members": [{"member": "1,2,4-triazole, as C₂H₃N₃", "note": "[Hg(H₂O)₆]²⁺ + C₂H₃N₃ ⇌ [Hg(C₂H₃N₃)(H₂O)₅]²⁺ + H₂O.", "ωB97M-V": 3.1, "PBE0-D3(BJ)": 4.0, "r²SCAN-D4": 3.1, "LC-ωPBE-D3(BJ)": 4.5, "CCSD(T)": 4.3}, {"member": "ammonia, as NH₃", "note": "[Hg(H₂O)₆]²⁺ + NH₃ ⇌ [Hg(NH₃)(H₂O)₅]²⁺ + H₂O.", "ωB97M-V": 10.2, "PBE0-D3(BJ)": 11.5, "r²SCAN-D4": 10.7, "LC-ωPBE-D3(BJ)": 11.4, "CCSD(T)": 11.5}, {"member": "benzotriazole, as C₆H₅N₃", "note": "[Hg(H₂O)₆]²⁺ + C₆H₅N₃ ⇌ [Hg(C₆H₅N₃)(H₂O)₅]²⁺ + H₂O.", "ωB97M-V": 2.4, "PBE0-D3(BJ)": 3.4, "r²SCAN-D4": 2.6, "LC-ωPBE-D3(BJ)": 3.9}, {"member": "ethanolamine, as C₂H₇NO", "note": "[Hg(H₂O)₆]²⁺ + C₂H₇NO ⇌ [Hg(C₂H₇NO)(H₂O)₃]²⁺ + 3 H₂O.", "ωB97M-V": 10.6, "PBE0-D3(BJ)": 12.1, "r²SCAN-D4": 10.5, "LC-ωPBE-D3(BJ)": 12.9, "CCSD(T)": 13.5}, {"member": "ethylenediamine, as C₂H₈N₂", "note": "[Hg(H₂O)₆]²⁺ + C₂H₈N₂ ⇌ [Hg(C₂H₈N₂)(H₂O)₃]²⁺ + 3 H₂O. Its record lists a doubt.", "ωB97M-V": 17.2, "PBE0-D3(BJ)": 19.4, "r²SCAN-D4": 17.2, "LC-ωPBE-D3(BJ)": 20.1, "CCSD(T)": 20.0}, {"member": "hydroxylamine, as NH₂OH", "note": "[Hg(H₂O)₆]²⁺ + NH₂OH ⇌ [Hg(NH₂OH)(H₂O)₅]²⁺ + H₂O.", "ωB97M-V": 5.5, "PBE0-D3(BJ)": 7.2, "r²SCAN-D4": 6.6, "LC-ωPBE-D3(BJ)": 6.6, "CCSD(T)": 6.6}, {"member": "imidazole, as C₃H₄N₂", "note": "[Hg(H₂O)₆]²⁺ + C₃H₄N₂ ⇌ [Hg(C₃H₄N₂)(H₂O)₅]²⁺ + H₂O.", "ωB97M-V": 7.7, "PBE0-D3(BJ)": 8.8, "r²SCAN-D4": 7.9, "LC-ωPBE-D3(BJ)": 9.4, "CCSD(T)": 9.5}, {"member": "pyrazole, as C₃H₄N₂", "note": "[Hg(H₂O)₆]²⁺ + C₃H₄N₂ ⇌ [Hg(C₃H₄N₂)(H₂O)₅]²⁺ + H₂O.", "ωB97M-V": 4.8, "PBE0-D3(BJ)": 5.8, "r²SCAN-D4": 4.8, "LC-ωPBE-D3(BJ)": 6.3, "CCSD(T)": 6.2}], "agreement": {"margin": 0.5, "all methods": {"on_each_member's_sign": {"agree": 8, "disagree": 0}, "on_each_pair's_order": {"agree": 25, "disagree": 0, "too_close_to_tell": 3}}, "PBE0-D3(BJ) against ωB97M-V": {"on_each_member's_sign": {"agree": 8, "disagree": 0}, "on_each_pair's_order": {"agree": 27, "disagree": 0, "too_close_to_tell": 1}, "mean_difference": 1.34, "mean_absolute_difference_as_percent_of_the_mean_size": 17.4, "mean_absolute_difference_in_changes_between_members_as_percent_of_their_mean_size": 9.0}, "r²SCAN-D4 against ωB97M-V": {"on_each_member's_sign": {"agree": 8, "disagree": 0}, "on_each_pair's_order": {"agree": 26, "disagree": 0, "too_close_to_tell": 2}, "mean_difference": 0.238, "mean_absolute_difference_as_percent_of_the_mean_size": 3.4, "mean_absolute_difference_in_changes_between_members_as_percent_of_their_mean_size": 7.3}, "LC-ωPBE-D3(BJ) against ωB97M-V": {"on_each_member's_sign": {"agree": 8, "disagree": 0}, "on_each_pair's_order": {"agree": 26, "disagree": 0, "too_close_to_tell": 2}, "mean_difference": 1.7, "mean_absolute_difference_as_percent_of_the_mean_size": 22.1, "mean_absolute_difference_in_changes_between_members_as_percent_of_their_mean_size": 11.9}, "CCSD(T) against ωB97M-V": {"on_each_member's_sign": {"agree": 7, "disagree": 0}, "on_each_pair's_order": {"agree": 19, "disagree": 0, "too_close_to_tell": 2}, "mean_difference": 1.79, "mean_absolute_difference_as_percent_of_the_mean_size": 21.2, "mean_absolute_difference_in_changes_between_members_as_percent_of_their_mean_size": 15.5}}}, {"quantity": "the product's shortest bond from the centre to that ligand, in Å", "methods_and_checks": ["B3LYP-D4 in C-PCM water, with no outer waters. Each species' form was chosen by ωB97M-V, allowing for outer waters, and so needn't be its lowest without them, or in another method."], "members": [{"member": "1,2,4-triazole, as C₂H₃N₃", "note": "In [Hg(C₂H₃N₃)(H₂O)₅]²⁺.", "B3LYP-D4": 2.183}, {"member": "ammonia, as NH₃", "note": "In [Hg(NH₃)(H₂O)₅]²⁺.", "B3LYP-D4": 2.18}, {"member": "benzotriazole, as C₆H₅N₃", "note": "In [Hg(C₆H₅N₃)(H₂O)₅]²⁺.", "B3LYP-D4": 2.19}, {"member": "ethanolamine, as C₂H₇NO", "note": "In [Hg(C₂H₇NO)(H₂O)₃]²⁺.", "B3LYP-D4": 2.168}, {"member": "ethylenediamine, as C₂H₈N₂", "note": "In [Hg(C₂H₈N₂)(H₂O)₃]²⁺.", "B3LYP-D4": 2.302}, {"member": "hydroxylamine, as NH₂OH", "note": "In [Hg(NH₂OH)(H₂O)₅]²⁺.", "B3LYP-D4": 2.235}, {"member": "imidazole, as C₃H₄N₂", "note": "In [Hg(C₃H₄N₂)(H₂O)₅]²⁺.", "B3LYP-D4": 2.128}, {"member": "pyrazole, as C₃H₄N₂", "note": "In [Hg(C₃H₄N₂)(H₂O)₅]²⁺.", "B3LYP-D4": 2.153}]}]}